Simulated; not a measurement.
{"material": "RhTe on 4H-SiC(0001)", "family": "contacts to silicon carbide", "design": {"semiconductor": "4H-SiC", "face": "(0001)", "contact": "RhTe"}, "name": "RhTe on 4H-SiC(0001)", "semiconductor": "4H-SiC", "semiconductor_face": "(0001)", "contact": "RhTe", "contact_structure": "relaxed from COD 4124647", "contact_space_group": "P6_3/mmc", "spin": "none, so any magnetic order is left out", "terminating_element": null, "segregated_element": null, "method": "Periodic cells of alternating semiconductor and contact, each with two interfaces and its own orientation of the contact, which takes the strain. The learned potential PET-MAD chose each cell's endings and arrangement. Our DFT code then relaxed all but the semiconductor's middle in r²SCAN (PAW, 480 eV). A barrier joins r²SCAN's Fermi level to the bulk's HSE06 band edges through the electrostatic potential in that middle, with spin–orbit coupling in the valence edge. It is the named face's, and the interface energy is the mean of that face's and the opposite one's. The interface energy is against the bulk semiconductor and the strained contact, whose strain energy is the learned potential's, at the chemical potentials given, which are in the middle of any range that is left free, and against the pure element for any added atoms. That with no reservoir has each cell at the potentials that favour it least, of those that the two crystals allow. A relaxation has settled once its forces are under 0.12 eV/Å and the next step promises under 0.03 eV, or once they are under 0.35 eV/Å and two steps have gained under 0.03 eV.", "check_against_measurements": {"summary": "This method failed its comparison with measurements on such contacts. Against 8 published barriers of cleanly laid or reacted contacts on bare 6H-SiC, it was 0.39 eV off (root mean square), and 0.18 eV too high on average. Seven more, on oxygen-covered 3C-SiC, were 0.71 eV too low. Over all 15, the difference between two contacts was 0.51 eV off, which is worse than the 0.41 eV of predicting none, and had the right sign in only 12 of 23 pairs that differ by 0.2 eV or more. Most compounds, and interface energies, are unchecked. The calculated gaps are 0.11 to 0.14 eV under the measured ones in Hara's thesis (Kyoto University). So these values are this method's, and aren't known to be a real contact's.", "properties": {}}, "notes": ["with one cell, the barrier is that of the arrangement found, and another search could give a different one", "on this polar face the barrier is rough, as the potential's slope in the semiconductor's middle is followed in a straight line to the face", "every interface is clean and at 0 K; the search lets the outer 3 to 4 Å of each crystal mix, which for a reactive metal can take up most or all of the contact, as that may be only 11 Å thick", "the search is short and can miss the lowest arrangement, and the barriers have no image lowering or band bending", "the k-mesh is shifted to leave out the zone's centre, so states at a band's very edge aren't sampled; a negative barrier means that the Fermi level lies in the band, and its size is rough", "VASP supplied the band edges' small steps from the k-mesh to the true extrema, and the spin–orbit shift", "the search could add or remove outer atoms, so the element that meets the contact needn't be the one that usually ends this face"], "electron_barrier_eV": 0.66, "hole_barrier_eV": 2.48, "hse06_band_gap_eV": 3.14, "interface_energy_J_per_m2": 1.06, "interface_energy_with_no_reservoir_J_per_m2": 1.5, "values_are": "means over the cells", "cells_without_a_result": 0, "barrier_standard_error_eV": 0.27, "barrier_standard_error_is": "from the 0.27 eV by which such a contact's cells usually scatter", "chemical_potentials_against_the_elements_eV": {"Si": -0.36, "C": -0.36, "Rh": -0.34, "Te": -0.34}, "cells": [{"contact_face": "(0001)", "contact_strains_percent": [1.1, 1.1], "area_angstrom2": 57.4, "formula": "C56Rh22Si63Te20", "electron_barrier_eV": 0.66, "hole_barrier_eV": 2.48, "interface_energy_J_per_m2": 1.06, "rough_electron_barrier_at_the_opposite_face_eV": 1.91, "k_mesh": [4, 4, 1], "largest_force_eV_per_angstrom": 0.097, "relaxation_settled": true, "thickest_mixed_layer_angstrom": 0.0, "contact_atoms": 42, "contact_atoms_over_3.6_angstrom_from_the_semiconductors": 28, "structure_from_the_learned_potential": {"lattice_angstrom": [[-1.538, 7.991, 0.0], [-6.152, -5.327, 0.0], [2.25, 3.149, 37.334]], "species": ["Rh", "Rh", "Rh", "Rh", "Te", "Te", "Te", "Te", "Rh", "Rh", "Rh", "Rh", "Si", "Si", "Si", "Si", "Si", "Si", "Si", "C", "C", "C", "C", "C", "C", "C", "Si", "Si", "Si", "Si", "Si", "Si", "Si", "C", "C", "C", "C", "C", "C", "C", "Si", "Si", "Si", "Si", "Si", "Si", "Si", "C", "C", "C", "C", "C", "C", "C", "Si", "Si", "Si", "Si", "Si", "Si", "Si", "C", "C", "C", "C", "C", "C", "C", "Si", "Si", "Si", "Si", "Si", "Si", "Si", "C", "C", "C", "C", "C", "C", "C", "Si", "Si", "Si", "Si", "Si", "Si", "Si", "C", "C", "C", "C", "C", "C", "C", "Si", "Si", "Si", "Si", "Si", "Si", "Si", "C", "C", "C", "C", "C", "C", "C", "Si", "Si", "Si", "Si", "Si", "Si", "Si", "C", "C", "C", "C", "C", "C", "C", "Si", "Si", "Si", "Si", "Si", "Si", "Si", "Rh", "Rh", "Te", "Te", "Te", "Te", "Rh", "Rh", "Rh", "Rh", "Te", "Te", "Te", "Te", "Rh", "Rh", "Rh", "Rh", "Te", "Te", "Te", "Te", "Rh", "Rh", "Rh", "Rh", "Te", "Te", "Te", "Te"], "cartesian_positions_angstrom": [[-1.527, 6.2, -14.179], [-4.688, 3.522, -14.12], [-0.722, 2.296, -14.111], [-3.766, -0.533, -14.122], [-5.363, 1.17, -12.865], [-2.422, 4.053, -12.859], [-1.397, 0.065, -12.85], [-4.594, -2.68, -12.798], [-1.533, 6.212, -11.204], [-1.364, 2.383, -11.124], [-4.472, 2.951, -11.132], [-3.401, -0.023, -11.129], [-1.049, 4.364, -9.85], [-1.84, -1.284, -9.852], [-6.341, 2.232, -9.85], [-3.082, 1.772, -9.766], [-5.844, -3.532, -9.65], [-4.75, -1.165, -9.649], [-4.783, 4.689, -9.651], [-1.501, 4.423, -7.95], [-6.159, 1.813, -7.951], [-1.569, -0.914, -7.952], [-3.079, 1.774, -7.898], [-6.143, -3.542, -7.791], [-4.628, 4.44, -7.791], [-4.609, -0.903, -7.791], [-1.538, 6.213, -7.338], [-1.539, 0.864, -7.29], [-4.635, 0.897, -7.288], [-3.056, 3.561, -7.288], [-6.152, 3.546, -7.192], [-6.155, -1.776, -7.191], [-3.072, -1.776, -7.192], [-1.543, 0.876, -5.373], [-3.063, 3.552, -5.372], [-6.157, -1.773, -5.314], [-1.538, 6.216, -5.4], [-3.07, -1.773, -5.315], [-4.62, 0.898, -5.372], [-6.151, 3.544, -5.315], [-6.159, -3.557, -4.721], [-1.54, 4.447, -4.729], [-4.614, -0.879, -4.721], [-6.157, 1.769, -4.729], [-1.53, -0.89, -4.729], [-3.075, 1.775, -4.74], [-4.606, 4.434, -4.721], [-6.152, -3.552, -2.836], [-1.538, 4.44, -2.836], [-4.614, -0.888, -2.836], [-6.152, 1.776, -2.836], [-1.538, -0.888, -2.836], [-3.076, 1.776, -2.836], [-4.614, 4.44, -2.836], [-4.614, -2.664, -2.205], [-6.152, 0.0, -2.205], [-3.076, 0.0, -2.205], [-4.614, 2.664, -2.205], [0.0, 0.0, -2.205], [-1.538, 2.664, -2.205], [-3.076, 5.327, -2.205], [-4.614, -2.664, -0.312], [-6.152, 0.0, -0.312], [-3.076, 0.0, -0.312], [-4.614, 2.664, -0.312], [0.0, 0.0, -0.312], [-1.538, 2.664, -0.312], [-3.076, 5.327, -0.312], [-6.152, -3.552, 0.312], [-1.538, 4.44, 0.312], [-4.614, -0.888, 0.312], [-6.152, 1.776, 0.312], [-1.538, -0.888, 0.312], [-3.076, 1.776, 0.312], [-4.614, 4.44, 0.312], [-6.152, -3.552, 2.199], [-1.538, 4.44, 2.199], [-4.614, -0.888, 2.199], [-6.152, 1.776, 2.199], [-1.538, -0.888, 2.199], [-3.076, 1.776, 2.199], [-4.614, 4.44, 2.199], [-1.538, 0.888, 2.83], [-3.076, 3.552, 2.83], [-6.152, -1.776, 2.83], [-1.538, 6.215, 2.83], [-3.076, -1.776, 2.83], [-4.614, 0.888, 2.83], [-6.152, 3.552, 2.83], [-1.545, 0.89, 4.729], [-3.071, 3.559, 4.729], [-6.148, -1.781, 4.729], [-1.532, 6.223, 4.735], [-3.075, -1.775, 4.734], [-4.621, 0.89, 4.735], [-6.148, 3.546, 4.735], [-6.152, -3.564, 5.337], [-1.525, 4.447, 5.337], [-4.616, -0.887, 5.344], [-6.151, 1.777, 5.371], [-1.536, -0.884, 5.345], [-3.087, 1.784, 5.337], [-4.612, 4.438, 5.345], [-3.096, 1.798, 7.237], [-1.509, 4.45, 7.237], [-6.158, -3.578, 7.237], [-4.614, -0.886, 7.244], [-4.613, 4.442, 7.245], [-1.538, -0.885, 7.245], [-6.152, 1.778, 7.306], [-1.538, 2.665, 7.787], [-3.063, 5.325, 7.836], [-4.624, -2.67, 7.837], [-3.078, 0.015, 7.837], [-1.554, 7.971, 7.914], [-4.625, 2.691, 7.914], [-6.123, -0.0, 7.913], [-1.539, 2.666, 9.666], [-3.036, 5.313, 9.711], [-4.649, -2.689, 9.713], [-3.082, 0.046, 9.713], [-4.638, 2.728, 9.906], [-6.086, -0.007, 9.906], [-1.58, 7.941, 9.909], [-1.514, 4.426, 10.319], [-3.074, 1.808, 10.322], [-6.179, -3.561, 10.323], [-1.667, -0.959, 10.446], [-4.613, 4.592, 10.448], [-4.485, -0.963, 10.448], [-6.151, 1.779, 10.501], [-1.541, 2.672, 11.923], [-3.07, -1.776, 12.283], [-6.148, 1.784, 13.2], [-5.46, -2.177, 13.374], [-2.237, 0.502, 13.376], [-3.066, 4.362, 13.377], [-2.29, 6.631, 14.501], [-5.418, 4.01, 14.512], [-4.59, 0.038, 14.51], [-1.535, 2.668, 14.822], [-3.084, -1.762, 16.014], [-6.133, -4.467, 16.08], [-3.898, 2.229, 16.083], [-6.912, -0.39, 16.08], [-5.399, 4.021, 17.473], [-2.328, 6.665, 17.465], [-4.623, 0.012, 17.468], [-1.557, 2.683, 17.542], [-3.103, 4.465, 18.909], [-6.172, 1.788, 18.908], [-2.332, 0.447, 18.906], [-5.396, -2.204, 18.907], [-5.406, 4.012, 20.321], [-2.341, 6.659, 20.324], [-4.642, 0.014, 20.326], [-1.554, 2.677, 20.322], [-3.12, -1.735, 21.738], [-6.2, -4.438, 21.737], [-3.855, 2.235, 21.736], [-6.951, -0.424, 21.752]]}, "structure_relaxed_in_r2scan": {"lattice_angstrom": [[-1.538, 7.991, 0.0], [-6.152, -5.327, 0.0], [2.338, 3.212, 37.307]], "species": ["Rh", "Rh", "Rh", "Rh", "Te", "Te", "Te", "Te", "Rh", "Rh", "Rh", "Rh", "Si", "Si", "Si", "Si", "Si", "Si", "Si", "C", "C", "C", "C", "C", "C", "C", "Si", "Si", "Si", "Si", "Si", "Si", "Si", "C", "C", "C", "C", "C", "C", "C", "Si", "Si", "Si", "Si", "Si", "Si", "Si", "C", "C", "C", "C", "C", "C", "C", "Si", "Si", "Si", "Si", "Si", "Si", "Si", "C", "C", "C", "C", "C", "C", "C", "Si", "Si", "Si", "Si", "Si", "Si", "Si", "C", "C", "C", "C", "C", "C", "C", "Si", "Si", "Si", "Si", "Si", "Si", "Si", "C", "C", "C", "C", "C", "C", "C", "Si", "Si", "Si", "Si", "Si", "Si", "Si", "C", "C", "C", "C", "C", "C", "C", "Si", "Si", "Si", "Si", "Si", "Si", "Si", "C", "C", "C", "C", "C", "C", "C", "Si", "Si", "Si", "Si", "Si", "Si", "Si", "Rh", "Rh", "Te", "Te", "Te", "Te", "Rh", "Rh", "Rh", "Rh", "Te", "Te", "Te", "Te", "Rh", "Rh", "Rh", "Rh", "Te", "Te", "Te", "Te", "Rh", "Rh", "Rh", "Rh", "Te", "Te", "Te", "Te"], "cartesian_positions_angstrom": [[-1.576, 6.175, -14.187], [-4.751, 3.484, -14.134], [-0.726, 2.296, -14.12], [-3.739, -0.537, -14.111], [-5.375, 1.144, -12.863], [-2.461, 4.022, -12.903], [-1.396, 0.069, -12.856], [-4.607, -2.675, -12.786], [-1.542, 6.204, -11.213], [-1.361, 2.432, -11.13], [-4.499, 2.938, -11.134], [-3.371, -0.025, -11.12], [-1.027, 4.381, -9.834], [-1.837, -1.289, -9.834], [-6.358, 2.234, -9.842], [-3.076, 1.782, -9.766], [-5.866, -3.533, -9.651], [-4.738, -1.142, -9.646], [-4.771, 4.679, -9.651], [-1.495, 4.427, -7.942], [-6.16, 1.815, -7.945], [-1.566, -0.917, -7.94], [-3.074, 1.778, -7.901], [-6.136, -3.538, -7.791], [-4.63, 4.445, -7.791], [-4.606, -0.906, -7.787], [-1.536, 6.215, -7.326], [-1.536, 0.867, -7.292], [-4.631, 0.899, -7.292], [-3.056, 3.564, -7.291], [-6.15, 3.546, -7.186], [-6.153, -1.773, -7.184], [-3.07, -1.774, -7.183], [-1.543, 0.878, -5.372], [-3.064, 3.553, -5.371], [-6.156, -1.772, -5.31], [-1.537, 6.216, -5.389], [-3.069, -1.774, -5.309], [-4.62, 0.898, -5.372], [-6.152, 3.546, -5.311], [-6.16, -3.557, -4.723], [-1.54, 4.446, -4.73], [-4.613, -0.878, -4.723], [-6.155, 1.77, -4.73], [-1.53, -0.888, -4.73], [-3.076, 1.776, -4.745], [-4.605, 4.434, -4.723], [-6.152, -3.552, -2.836], [-1.538, 4.44, -2.836], [-4.614, -0.888, -2.836], [-6.152, 1.776, -2.836], [-1.538, -0.888, -2.836], [-3.076, 1.776, -2.836], [-4.614, 4.44, -2.836], [-4.614, -2.664, -2.205], [-6.152, 0.0, -2.205], [-3.076, 0.0, -2.205], [-4.614, 2.664, -2.205], [0.0, 0.0, -2.205], [-1.538, 2.664, -2.205], [-3.076, 5.327, -2.205], [-4.614, -2.664, -0.312], [-6.152, 0.0, -0.312], [-3.076, 0.0, -0.312], [-4.614, 2.664, -0.312], [0.0, 0.0, -0.312], [-1.538, 2.664, -0.312], [-3.076, 5.327, -0.312], [-6.152, -3.552, 0.312], [-1.538, 4.44, 0.312], [-4.614, -0.888, 0.312], [-6.152, 1.776, 0.312], [-1.538, -0.888, 0.312], [-3.076, 1.776, 0.312], [-4.614, 4.44, 0.312], [-6.152, -3.552, 2.199], [-1.538, 4.44, 2.199], [-4.614, -0.888, 2.199], [-6.152, 1.776, 2.199], [-1.538, -0.888, 2.199], [-3.076, 1.776, 2.199], [-4.614, 4.44, 2.199], [-1.538, 0.888, 2.83], [-3.076, 3.552, 2.83], [-6.152, -1.776, 2.83], [-1.538, 6.215, 2.83], [-3.076, -1.776, 2.83], [-4.614, 0.888, 2.83], [-6.152, 3.552, 2.83], [-1.547, 0.887, 4.726], [-3.071, 3.558, 4.726], [-6.146, -1.786, 4.726], [-1.532, 6.218, 4.735], [-3.076, -1.777, 4.735], [-4.62, 0.888, 4.735], [-6.15, 3.544, 4.735], [-6.156, -3.568, 5.34], [-1.522, 4.441, 5.339], [-4.617, -0.889, 5.348], [-6.151, 1.774, 5.374], [-1.535, -0.886, 5.346], [-3.085, 1.785, 5.34], [-4.612, 4.434, 5.347], [-3.092, 1.793, 7.233], [-1.509, 4.441, 7.231], [-6.16, -3.581, 7.233], [-4.614, -0.892, 7.242], [-4.613, 4.435, 7.24], [-1.538, -0.89, 7.24], [-6.151, 1.773, 7.303], [-1.537, 2.66, 7.812], [-3.06, 5.317, 7.834], [-4.626, -2.678, 7.841], [-3.078, 0.013, 7.84], [-1.555, 7.967, 7.92], [-4.621, 2.684, 7.92], [-6.124, -0.007, 7.921], [-1.537, 2.658, 9.686], [-3.032, 5.305, 9.692], [-4.649, -2.7, 9.702], [-3.084, 0.04, 9.701], [-4.634, 2.717, 9.905], [-6.087, -0.015, 9.908], [-1.582, 7.936, 9.903], [-1.522, 4.43, 10.321], [-3.076, 1.786, 10.332], [-6.166, -3.569, 10.333], [-1.672, -0.967, 10.447], [-4.606, 4.582, 10.45], [-4.484, -0.978, 10.458], [-6.154, 1.774, 10.501], [-1.537, 2.673, 11.896], [-3.042, -1.801, 12.227], [-6.182, 1.87, 13.201], [-5.465, -2.09, 13.362], [-2.33, 0.528, 13.398], [-3.03, 4.403, 13.384], [-2.289, 6.697, 14.565], [-5.417, 4.107, 14.524], [-4.716, 0.142, 14.615], [-1.557, 2.676, 14.805], [-3.09, -1.756, 16.055], [-6.143, -4.439, 16.094], [-3.898, 2.236, 16.125], [-6.936, -0.395, 16.133], [-5.387, 4.004, 17.468], [-2.361, 6.638, 17.484], [-4.605, -0.05, 17.483], [-1.581, 2.614, 17.554], [-3.092, 4.454, 18.896], [-6.153, 1.777, 18.912], [-2.326, 0.434, 18.913], [-5.413, -2.229, 18.898], [-5.409, 4.011, 20.308], [-2.316, 6.638, 20.32], [-4.635, -0.026, 20.327], [-1.556, 2.687, 20.343], [-3.09, -1.737, 21.72], [-6.165, -4.419, 21.715], [-3.835, 2.272, 21.712], [-6.913, -0.412, 21.738]]}}], "notes_on_the_results": {"notes": ["the search could add or remove atoms at the chemical potentials given, as if from a reservoir, and the interface energy includes what that gained; had the two crystals been their only source, with pure elements left over, the same cells would give 1.50 J/m², or less if those elements reacted in turn"]}, "run_times": ["structure search with the learned potential PET-MAD (161 atoms): 1,017 s on 16 vCPUs (AMD EPYC).", "r²SCAN relaxation in our DFT code (161 atoms): 177 s on 16 vCPUs (AMD EPYC).", "r²SCAN single point in our DFT code (161 atoms): 480 s on 16 vCPUs (AMD EPYC)."]}